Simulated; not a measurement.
{"formula": "Ge3AsTe6", "space_group": "P2_1/m", "property": "plasma frequency and Fermi velocity", "method": {"name": "r²SCAN+rVV10", "program": "The DFT code and BoltzTraP2 26.3.1", "known_error": "In our tests on 28 metals, its plasma frequencies missed the measured ones by 13% in the median and were mostly too high, most of all in the magnets Fe and FeSn, at 1.7 and 2.6 times the measured."}, "notes": ["BoltzTraP2 interpolated the bands from 5446 irreducible k-points. The sums over the Fermi surface are at 300 K, without spin–orbit coupling. The plasma frequency is Drude's, unscreened. All electrons are taken to have one mean free path λ, which isn't calculated. Correlations that make electrons heavier are left out."], "structure": {"cell": {"a": 12.673, "b": 4.062, "c": 12.809, "beta": 118.83}, "sites": [["Ge", "2e", 0.0041, 0.25, 0.3409], ["Ge", "2e", 0.3544, 0.25, 0.9299], ["Ge", "2e", 0.7908, 0.25, 0.7671], ["As", "2e", 0.3751, 0.25, 0.5337], ["Te", "2e", 0.0022, 0.25, 0.131], ["Te", "2e", 0.149, 0.25, 0.689], ["Te", "2e", 0.3912, 0.25, 0.3354], ["Te", "2e", 0.5564, 0.25, 0.159], ["Te", "2e", 0.749, 0.25, 0.9707], ["Te", "2e", 0.7886, 0.25, 0.5287]], "relaxed_in": "r²SCAN+rVV10", "starting_structure": "a calculated one from the Alexandria database"}, "values": {"plasma_frequency_eV": 1.88, "rms_fermi_velocity_1e5_m_per_s": 3.66, "resistivity_times_mean_free_path_1e-16_ohm_m2": 54.4, "lowest_plasma_frequency_eV": 1.29, "highest_plasma_frequency_eV": 2.58, "resistivity_times_mean_free_path_along_best_axis_1e-16_ohm_m2": 30.6, "resistivity_times_mean_free_path_along_worst_axis_1e-16_ohm_m2": 102}, "ground_state": {"method": "r²SCAN+rVV10", "program": "dft", "energy_above_hull_meV_per_atom": 81, "magnetic_order": "none"}, "notes_on_the_results": {"notes": ["The plasma frequency is 2.58 eV along b, 1.50 at 7° from the normal to the bc plane and 1.29 at 7° from c, with a root mean square of 1.88. On their own k-mesh, these sums have 0.29 states per eV and atom at the Fermi level.", "The resistivity times λ is 30.6 × 10⁻¹⁶ Ω m² along b, 79.5 at 13° from a and 102 at 13° from the normal to the ab plane, with a harmonic mean of 54.4.", "The remaining notes are on the crystal's structure and ground state.", "Another structure of this formula, one from our own calculations in space group R3, lies 69 meV per atom below the crystal."]}, "run_times": {"this_property": ["r²SCAN+rVV10 single point with band energies, 16 runs (20 atoms, 84 k-points): from 39 s (bands at 96 k-points) to 8.1 min (bands at 976 k-points) on 16 vCPUs, summing to 44 min.", "BoltzTraP2, band interpolation and Boltzmann transport, 5 runs (20 atoms, 8 bands): from 2 s (272 irreducible k-points) to 24 s (1,952 irreducible k-points) on 4 vCPUs (AMD EPYC), summing to 40 s.", "BoltzTraP2, band interpolation and Boltzmann transport (20 atoms, 8 bands, 5,446 irreducible k-points): 89 s on 32 vCPUs (AMD EPYC).", "Together these used 13 vCPU-hours."]}}